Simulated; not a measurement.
{"formula": "Ba2Pd5As3", "space_group": "Ibam", "property": "plasma frequency and Fermi velocity", "method": {"name": "r²SCAN", "program": "The DFT code and BoltzTraP2 26.3.1", "known_error": "In our tests on 28 metals, its plasma frequencies missed the measured ones by 13% in the median and were mostly too high, most of all in the magnets Fe and FeSn, at 1.7 and 2.6 times the measured."}, "notes": ["BoltzTraP2 interpolated the bands from 1718 irreducible k-points. The sums over the Fermi surface are at 300 K, without spin–orbit coupling. The plasma frequency is Drude's, unscreened. All electrons are taken to have one mean free path λ, which isn't calculated. Correlations that make electrons heavier are left out."], "structure": {"cell": {"a": 10.109, "b": 12.771, "c": 6.572}, "sites": [["Ba", "8j", 0.2462, 0.3708, 0], ["Pd", "4a", 0, 0, 0.25], ["Pd", "8g", 0, 0.2257, 0.25], ["Pd", "8j", 0.1171, 0.6157, 0], ["As", "4b", 0.5, 0, 0.25], ["As", "8j", 0.1279, 0.1205, 0]], "relaxed_in": "r²SCAN", "starting_structure": "a calculated one from the Alexandria database"}, "values": {"plasma_frequency_eV": 2.24, "rms_fermi_velocity_1e5_m_per_s": 2.54, "resistivity_times_mean_free_path_1e-16_ohm_m2": 26.8, "lowest_plasma_frequency_eV": 1.6, "highest_plasma_frequency_eV": 2.96, "resistivity_times_mean_free_path_along_best_axis_1e-16_ohm_m2": 15.7, "resistivity_times_mean_free_path_along_worst_axis_1e-16_ohm_m2": 50.1}, "ground_state": {"method": "r²SCAN", "program": "dft", "energy_above_hull_meV_per_atom": 58, "magnetic_order": "none"}, "notes_on_the_results": {"notes": ["The plasma frequency is 2.96 eV along c, 1.95 along b and 1.60 along a, with a root mean square of 2.24. On their own k-mesh, these sums have 0.63 states per eV and atom at the Fermi level.", "The resistivity times λ is 15.7 × 10⁻¹⁶ Ω m² along c, 35.5 along b and 50.1 along a, with a harmonic mean of 26.8."]}, "run_times": {"this_property": ["r²SCAN single point with band energies, 12 runs (20 atoms, 96 k-points): from 16 s (bands at 38 k-points) to 2.8 min (bands at 320 k-points) on 16 vCPUs (Intel Xeon), summing to 18 min.", "BoltzTraP2, band interpolation and Boltzmann transport, 5 runs (20 atoms, 10 bands): from 2 s (38 irreducible k-points) to 16 s (1,718 irreducible k-points) on 4 vCPUs (AMD EPYC), summing to 26 s.", "Together these used 4.8 vCPU-hours."]}}